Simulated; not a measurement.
{"formula": "TaRhGe", "space_group": "Pnma", "property": "shifts of the vibrations at Γ with pressure", "method": {"name": "harmonic modes at Γ, from force constants by perturbation theory in r²SCAN, in cells with 2% less and more volume, with the shape and atoms relaxed", "program": "The DFT code, with our own scripts for the modes and their slopes", "known_error": "In our only test on a metal, Sb, the slope was nearly twice the measured one, while in 14 insulators without moments, half of 62 measured slopes, all under 10 cm⁻¹ per GPa, were met within 0.4."}, "notes": ["A Grüneisen parameter is −d ln ν/d ln V, and a slope is that times the frequency over the bulk modulus, both at zero pressure and 0 K.", "In our tests, two codes' Grüneisen parameters differed by up to 0.15 for lines above 170 cm⁻¹, and mostly by up to 0.4 for those from 90 to 150, and none under 90 was compared. For a line near 90 cm⁻¹ that pressure softens fast, they were −5.9 and −4.4.", "In our tests on 20 non-magnetic metals in r²SCAN, 1.5 times the k-points along each axis changed the highest line's Grüneisen parameter by 3% or less in 18, and by 10 and 14% in the other two.", "The k-points can move a metal's low modes far: in our tests a denser mesh raised one by half in one metal, and made a large imaginary one real in another.", "The values leave out spin–orbit coupling.", "The remaining notes are on the crystal's structure and ground state.", "A real form can lie above another if it is made at high pressure or temperature. DFT can also misrank two forms, as r²SCAN puts rutile above anatase, and hcp Co above bcc."], "caution": "Some of these results are doubtful; see the notes after them.", "structure": {"cell": {"a": 6.432, "b": 3.827, "c": 7.426}, "sites": [["Ta", "4c", 0.0279, 0.25, 0.1777], ["Rh", "4c", 0.1436, 0.25, 0.5632], ["Ge", "4c", 0.26, 0.25, 0.8759]], "relaxed_in": "r²SCAN", "starting_structure": "a calculated one from the Materials Project"}, "values": {"highest_mode_slope_cm-1_per_GPa": 2.4, "highest_mode_gruneisen_parameter": 1.97, "least_gruneisen_parameter_of_modes_from_50_cm-1": 1.66, "modes": [{"frequency_cm-1": 85, "symmetry": "B1g", "allowed_in": "Raman", "gruneisen_parameter": 2.9, "slope_cm-1_per_GPa": 1.0, "kinetic_energy_and_motion": "Ta 73%, Ge 20%"}, {"frequency_cm-1": 86, "symmetry": "Ag", "allowed_in": "Raman", "gruneisen_parameter": 2.6, "slope_cm-1_per_GPa": 1.0, "kinetic_energy_and_motion": "Ta 71%, Ge 24%"}, {"frequency_cm-1": 92, "symmetry": "Au", "allowed_in": "neither Raman nor infrared", "gruneisen_parameter": 3.3, "slope_cm-1_per_GPa": 1.3, "kinetic_energy_and_motion": "Rh 57%, Ta 28%"}, {"frequency_cm-1": 102, "symmetry": "B1u", "allowed_in": "infrared", "gruneisen_parameter": 2.0, "slope_cm-1_per_GPa": 0.9, "kinetic_energy_and_motion": "Ta 53%, Rh 29%, Ge 18%"}, {"frequency_cm-1": 108, "symmetry": "B3u", "allowed_in": "infrared", "gruneisen_parameter": 2.1, "slope_cm-1_per_GPa": 1.0, "kinetic_energy_and_motion": "Ta 81%"}, {"frequency_cm-1": 112, "symmetry": "Au", "allowed_in": "neither Raman nor infrared", "gruneisen_parameter": 2.3, "slope_cm-1_per_GPa": 1.1, "kinetic_energy_and_motion": "Ta 72%, Rh 20%"}, {"frequency_cm-1": 115, "symmetry": "B3g", "allowed_in": "Raman", "gruneisen_parameter": 2.9, "slope_cm-1_per_GPa": 1.4, "kinetic_energy_and_motion": "Ta 99%"}, {"frequency_cm-1": 118, "symmetry": "B2g", "allowed_in": "Raman", "gruneisen_parameter": 2.3, "slope_cm-1_per_GPa": 1.2, "kinetic_energy_and_motion": "Ta 87%"}, {"frequency_cm-1": 120, "symmetry": "Ag", "allowed_in": "Raman", "gruneisen_parameter": 1.7, "slope_cm-1_per_GPa": 0.9, "kinetic_energy_and_motion": "Ta 68%, Rh 16%, Ge 15%"}, {"frequency_cm-1": 135, "symmetry": "B2g", "allowed_in": "Raman", "gruneisen_parameter": 2.4, "slope_cm-1_per_GPa": 1.4, "kinetic_energy_and_motion": "Ta 98%"}, {"frequency_cm-1": 140, "symmetry": "B2u", "allowed_in": "infrared", "gruneisen_parameter": 2.8, "slope_cm-1_per_GPa": 1.7, "kinetic_energy_and_motion": "Rh 53%, Ta 44%"}, {"frequency_cm-1": 147, "symmetry": "B3u", "allowed_in": "infrared", "gruneisen_parameter": 2.1, "slope_cm-1_per_GPa": 1.3, "kinetic_energy_and_motion": "Rh 53%, Ta 31%, Ge 16%"}, {"frequency_cm-1": 154, "symmetry": "B1g", "allowed_in": "Raman", "gruneisen_parameter": 2.1, "slope_cm-1_per_GPa": 1.4, "kinetic_energy_and_motion": "Rh 64%, Ta 21%, Ge 16%"}, {"frequency_cm-1": 154, "symmetry": "Ag", "allowed_in": "Raman", "gruneisen_parameter": 1.9, "slope_cm-1_per_GPa": 1.3, "kinetic_energy_and_motion": "Rh 57%, Ta 32%"}, {"frequency_cm-1": 157, "symmetry": "B3g", "allowed_in": "Raman", "gruneisen_parameter": 2.0, "slope_cm-1_per_GPa": 1.3, "kinetic_energy_and_motion": "Rh 67%, Ge 33%"}, {"frequency_cm-1": 158, "symmetry": "B1u", "allowed_in": "infrared", "gruneisen_parameter": 2.3, "slope_cm-1_per_GPa": 1.5, "kinetic_energy_and_motion": "Ta 62%, Rh 31%"}, {"frequency_cm-1": 164, "symmetry": "B1u", "allowed_in": "infrared", "gruneisen_parameter": 2.3, "slope_cm-1_per_GPa": 1.6, "kinetic_energy_and_motion": "Rh 76%, Ta 23%"}, {"frequency_cm-1": 169, "symmetry": "B2g", "allowed_in": "Raman", "gruneisen_parameter": 2.0, "slope_cm-1_per_GPa": 1.4, "kinetic_energy_and_motion": "Rh 79%, Ge 18%"}, {"frequency_cm-1": 179, "symmetry": "B3u", "allowed_in": "infrared", "gruneisen_parameter": 2.5, "slope_cm-1_per_GPa": 1.9, "kinetic_energy_and_motion": "Rh 73%, Ta 23%"}, {"frequency_cm-1": 183, "symmetry": "B2g", "allowed_in": "Raman", "gruneisen_parameter": 2.12, "slope_cm-1_per_GPa": 1.6, "kinetic_energy_and_motion": "Rh 72%, Ge 26%"}, {"frequency_cm-1": 183, "symmetry": "Ag", "allowed_in": "Raman", "gruneisen_parameter": 1.92, "slope_cm-1_per_GPa": 1.5, "kinetic_energy_and_motion": "Rh 72%"}, {"frequency_cm-1": 235, "symmetry": "B3u", "allowed_in": "infrared", "gruneisen_parameter": 1.83, "slope_cm-1_per_GPa": 1.8, "kinetic_energy_and_motion": "Ge 74%"}, {"frequency_cm-1": 242, "symmetry": "Ag", "allowed_in": "Raman", "gruneisen_parameter": 1.95, "slope_cm-1_per_GPa": 2.0, "kinetic_energy_and_motion": "Ge 69%, Rh 16%; stretches Rh–Ge"}, {"frequency_cm-1": 242, "symmetry": "B1u", "allowed_in": "infrared", "gruneisen_parameter": 1.66, "slope_cm-1_per_GPa": 1.7, "kinetic_energy_and_motion": "Ge 83%"}, {"frequency_cm-1": 247, "symmetry": "B2g", "allowed_in": "Raman", "gruneisen_parameter": 1.9, "slope_cm-1_per_GPa": 2.0, "kinetic_energy_and_motion": "Ge 69%, Rh 31%; stretches Rh–Ge"}, {"frequency_cm-1": 268, "symmetry": "Au", "allowed_in": "neither Raman nor infrared", "gruneisen_parameter": 1.86, "slope_cm-1_per_GPa": 2.1, "kinetic_energy_and_motion": "Ge 76%, Rh 23%; stretches Rh–Ge"}, {"frequency_cm-1": 269, "symmetry": "B3u", "allowed_in": "infrared", "gruneisen_parameter": 1.89, "slope_cm-1_per_GPa": 2.2, "kinetic_energy_and_motion": "Ge 81%, Rh 18%; stretches Rh–Ge"}, {"frequency_cm-1": 270, "symmetry": "B2u", "allowed_in": "infrared", "gruneisen_parameter": 1.82, "slope_cm-1_per_GPa": 2.1, "kinetic_energy_and_motion": "Ge 76%, Rh 18%; stretches Rh–Ge"}, {"frequency_cm-1": 276, "symmetry": "B3g", "allowed_in": "Raman", "gruneisen_parameter": 1.88, "slope_cm-1_per_GPa": 2.2, "kinetic_energy_and_motion": "Ge 66%, Rh 33%; stretches Rh–Ge"}, {"frequency_cm-1": 284, "symmetry": "B2g", "allowed_in": "Raman", "gruneisen_parameter": 1.74, "slope_cm-1_per_GPa": 2.1, "kinetic_energy_and_motion": "Ge 75%, Rh 16%; stretches Rh–Ge"}, {"frequency_cm-1": 285, "symmetry": "B1u", "allowed_in": "infrared", "gruneisen_parameter": 1.96, "slope_cm-1_per_GPa": 2.4, "kinetic_energy_and_motion": "Ge 70%, Rh 29%; stretches Rh–Ge"}, {"frequency_cm-1": 287, "symmetry": "B1g", "allowed_in": "Raman", "gruneisen_parameter": 1.92, "slope_cm-1_per_GPa": 2.3, "kinetic_energy_and_motion": "Ge 65%, Rh 29%; stretches Rh–Ge"}, {"frequency_cm-1": 289, "symmetry": "Ag", "allowed_in": "Raman", "gruneisen_parameter": 1.97, "slope_cm-1_per_GPa": 2.4, "kinetic_energy_and_motion": "Ge 65%, Rh 33%; stretches Rh–Ge"}], "bulk_modulus_GPa": 235, "percent_change_of_axes_for_1_percent_of_volume": {"a": 0.37, "b": 0.34, "c": 0.3}}, "ground_state": {"method": "r²SCAN", "program": "dft", "energy_above_hull_meV_per_atom": 27, "magnetic_order": "none"}, "notes_on_the_results": {"notes": ["If it's really a metal, free electrons largely hide the infrared lines.", "A separate calculation of its harmonic spectrum, by frozen waves, found no imaginary mode at its own wavevectors.", "The remaining notes are on the crystal's structure and ground state.", "The crystal lies 27 meV per atom above another structure of this formula, one built by analogy with a form of TaRhSn, in space group F-43m."]}, "run_times": {"this_property": ["r²SCAN relaxation in a fixed cell, 6 runs (12 atoms, 480 k-points): from 8 s (2 steps) to 48 s (4 steps) on 16 vCPUs, summing to 2.5 min.", "r²SCAN DFPT Γ-point phonons with their ground state, 3 runs (12 atoms, 480 k-points): 17 to 24 min each on 16 vCPUs (AMD EPYC), summing to 60 min.", "Together these used 17 vCPU-hours."]}}